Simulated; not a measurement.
{"formula": "Ca2Ir2InGa3", "space_group": "Cm", "property": "electric field gradients and quadrupole couplings", "method": {"name": "r²SCAN", "program": "dft", "known_error": "These runs use's own PAW data, which differ from the ground state's."}, "notes": ["The gradients are for atoms at rest. Vzz is the tensor's principal value of largest size. A coupling is the size of eQVzz/h, for the isotope's tabulated quadrupole moment Q (Stone, IAEA, INDC(NDS)-0833, 2021). A site's number counts its element's sites in the structure's order.", "Spin–orbit coupling is left out, which can move the gradients at and beside Ir and In. In our tests it moved some heavy elements' by next to nothing, and Bi's in Bi₂Se₃ by over half."], "caution": "Some of these results are doubtful; see the notes after them.", "structure": {"cell": {"a": 10.496, "b": 4.152, "c": 7.359, "beta": 90.33}, "sites": [["Ca", "2a", 0, 0, 0], ["Ca", "2a", 0.1287, 0, 0.5246], ["Ir", "2a", 0.2741, 0, 0.0138], ["Ir", "2a", 0.8445, 0, 0.534], ["In", "2a", 0.4234, 0, 0.3177], ["Ga", "2a", 0.3987, 0, 0.717], ["Ga", "2a", 0.7193, 0, 0.8293], ["Ga", "2a", 0.7249, 0, 0.2182]], "relaxed_in": "r²SCAN", "starting_structure": "a calculated one from the Open Quantum Materials Database"}, "values": {"sites": {"Ca1": {"Vzz_1e21_V_per_m2": -3.6, "asymmetry": 0.76, "isotope": "43Ca", "quadrupole_coupling_size_MHz": 3.56, "highest_NQR_line_MHz": 0.715}, "Ca2": {"Vzz_1e21_V_per_m2": -3.6, "asymmetry": 0.91, "isotope": "43Ca", "quadrupole_coupling_size_MHz": 3.56, "highest_NQR_line_MHz": 0.695}, "Ir1": {"Vzz_1e21_V_per_m2": 12.2, "asymmetry": 0.07, "Vzz_axis": "at 80° to its shortest bond (to Ga)", "isotope": "191Ir", "quadrupole_coupling_size_MHz": 240, "highest_NQR_line_MHz": 120}, "Ir2": {"Vzz_1e21_V_per_m2": 8.75, "asymmetry": 0.45, "Vzz_axis": "along a", "isotope": "191Ir", "quadrupole_coupling_size_MHz": 173, "highest_NQR_line_MHz": 89.2}, "In": {"Vzz_1e21_V_per_m2": 9.45, "asymmetry": 0.47, "isotope": "115In", "quadrupole_coupling_size_MHz": 176, "highest_NQR_line_MHz": 28.9}, "Ga1": {"Vzz_1e21_V_per_m2": 8.74, "asymmetry": 0.07, "isotope": "69Ga", "quadrupole_coupling_size_MHz": 36.2, "highest_NQR_line_MHz": 18.1}, "Ga2": {"Vzz_1e21_V_per_m2": 8.7, "asymmetry": 0.11, "isotope": "69Ga", "quadrupole_coupling_size_MHz": 36.0, "highest_NQR_line_MHz": 18.0}, "Ga3": {"Vzz_1e21_V_per_m2": 7.91, "asymmetry": 0.15, "isotope": "69Ga", "quadrupole_coupling_size_MHz": 32.7, "highest_NQR_line_MHz": 16.4}}}, "ground_state": {"method": "r²SCAN", "program": "dft", "energy_above_hull_meV_per_atom": 41, "magnetic_order": "none"}, "notes_on_the_results": {"notes": ["By Löwdin's projections in the DFT code, Ir1's d orbitals hold 8.20 electrons, and dxy + dx²−y² − (dxz + dyz)/2 − dz² is −0.12, with z along the axis of Vzz; Ir2's d orbitals hold 8.22 electrons, and dxy + dx²−y² − (dxz + dyz)/2 − dz² is −0.10, with z along the axis of Vzz. These counts move charge from anions to cations, so they compare only between sites with like neighbours, and to about 0.03 electron. A positive imbalance makes Vzz more positive, but uneven p orbitals, which aren't counted, often outweigh it.", "The gradient at Ir1 and Ir2 is less sure than the known error says.", "At Ca1, Ca2, In, Ga1, Ga2 and Ga3, a coarser mesh of k-points may change the gradient by up to a quarter, or by 0.04 × 10²¹ V/m² where it is small.", "Where the asymmetry is near 1, Vzz's sign and axis say little."]}, "run_times": {"this_property": ["r²SCAN single point with electric field gradients (8 atoms, 2,520 k-points): 46 s on 16 vCPUs (Intel Xeon).", "r²SCAN single point with electric field gradients on a coarser k-mesh as a check (8 atoms, 1,296 k-points): 3.1 min on 4 vCPUs (Intel Xeon).", "r²SCAN single point (8 atoms, 576 k-points): 23 s on 16 vCPUs (AMD EPYC).", "Together these used 31 vCPU-minutes."]}}